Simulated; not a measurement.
{"subject": "Diffusion of Cu along the Σ19 (116)[1-10] symmetric tilt boundary of Mo (bcc)", "series": ["Solutes and the host's own atoms diffusing along the Σ19 (116)[1-10] symmetric tilt boundary of Mo (bcc), in which the moving element changes", "Diffusion of Cu along grain boundaries of Mo (bcc), in which the boundary changes", "Diffusion of Cu along the Σ19 (116)[1-10] symmetric tilt boundary of metals, in which the host changes"], "method": "Plane-wave PAW r²SCAN, at a cutoff of 450 eV, with no spin–orbit coupling, zero-point energy, tunnelling or entropy. The periodic cell has 108 sites and one defect, 8.2 Å from its images. Its size is fixed, as are the atoms at its second boundary, 14.1 Å away. The perfect crystal's cell has 128 sites, and meshes that are about as dense. A learned potential proposed the defect's forms and the hops between them, some of several atoms at once, within about 4.5 Å of the boundary. An optimiser of ours then relaxed on r²SCAN's forces the forms that might be lowest, and the forms and saddles of the lowest routes, aiming at 0.03 eV/Å, on 6 k-points and with a Gaussian smearing of 0.25 eV. Those runs had no spin. It passed by those of the host's hops that the potential, corrected by the case's DFT results, put about 0.3 eV or more under their route's top. For some lesser hop it found only a path that stays under the route's top, and no saddle. Hops in which atoms pass from site to site in a ring round the cell were left out. Each relaxed hop was traced from end to end, in steps that move no atom by more than about 1 Å, so a short one may have no points but its ends and its top. No frequencies were calculated. Each energy is a single point on 32 k-points, with a search for lower electronic states, extrapolated from a smearing of 0.15 eV. There the program solves a few k-points and interpolates to the rest, and the search's trials take a coarser mesh. The other methods are such single points on r²SCAN's deciding structures, on 32 k-points, scaled to their own volume of Mo: PBEsol (360 eV, lengths × 0.9932) and RPBE (360 eV, lengths × 1.008). Lengths, charges and moments are r²SCAN's. A route is a chain of hops that carries Cu on without end, at least partly along the named direction, and its migration barrier is its highest point over that defect's lowest form. A guest and its vacancy or extra atom travel together, within about half the cell's width, so routes on which they part are left out. Each activation energy counts from the lowest state in its own cell, so where the boundary binds the mover it can have a higher one than the crystal and still carry more. An activation energy adds the cost of forming that defect from the lowest state of Cu in the same cell, with the host's atoms taken from or given to the perfect crystal.", "known_errors": "In random cases without a gap, a second search, twice as hard and on another potential, changed the easiest direction's value by 0.03 eV on average (2% of the mean value), and by over 0.1 eV in 4 of 32, and the other direction's by 0.02 eV on average (1% of the mean value), and by over 0.1 eV in 3 of 32. In tests, mostly of metals' grain boundaries, a new search in a cell of about twice the area changed the easiest direction's value by 0.15 eV on average (8% of the mean value), and by over 0.1 eV in 7 of 12, and the other direction's by 0.13 eV on average (6% of the mean value), and by over 0.1 eV in 3 of 11. One ordered boundary or interface at 0 K isn't a real one, which is more disordered and has many routes.", "lab_check": "This sort missed its lab check, of activation energies in metals. Differences between guests in one metal were off by 0.41 eV, or 148% of their measured size. Differences between metals' self-diffusion were off by 0.50 eV, or 54% of their measured size. Most guests' measurements are of the triple product, which includes segregation, and were compared with the route's top over the guest in the perfect crystal. The median of three of our higher-energy boundaries stood for a polycrystal. Each was taken in its easiest direction, though a real polycrystal needs the harder ones too.", "clean_boundary": {"method": "r²SCAN", "crystal": "bcc", "sigma": 19, "disorientation_deg": 26.53, "energy_J_m2": 2.155, "excess_volume_A": 0.3, "work_of_separation_J_m2": 4.65, "roomiest_hole_radius_A": 2.23, "roomiest_hole_radius_in_the_bulk_A": 1.76, "repeat_in_coincidence_cells": 1, "found_by": "A search of 2,052 trials on interatomic potentials, ranked by the learned PET-MAD, varied the grains' slide, the boundary's number of atoms and its repeat, at the crystal's composition. r²SCAN relaxed the lowest candidates, and this is the lowest of those that ended soundly, or the simplest that ties with it. Another form lies within 3% of its energy."}, "doubts": ["Some of these results are doubtful; see the notes after them."], "in_the_perfect_crystal": [{"defect": "Cu on a site", "searched": {"PET-MAD": {"starts": 5, "forms": 1}, "r²SCAN": {"forms": 1}}, "forms": [{"form": "A", "Cu": {"neighbours_A": {"Mo": [2.74, 2.74, 2.75, 2.75, 2.75, 2.75, 2.75, 2.75, 3.1, 3.1, 3.1, 3.1, 3.1, 3.1]}, "next_atom_beyond_those_A": 4.45, "Voronoi_volume_A3": 15.7, "from_the_nearest_Mo_site_A": 0.0, "Bader_charge_e": -0.36}, "over_the_lowest_form_eV": {"r²SCAN": 0.0}}], "lowest_form_over_the_lowest_state_of_Cu_here_eV": {"r²SCAN": 0.0, "PBEsol": 0.0, "RPBE": 0.0}}, {"defect": "Cu in place of Mo, with one Mo vacancy", "searched": {"PET-MAD": {"starts": 25, "forms": 7, "paths": 16}, "r²SCAN": {"forms": 2, "paths": 2, "further_tops_looked_at": 1}}, "forms": [{"form": "A", "Cu": {"neighbours_A": {"Mo": [2.71, 2.71, 2.71, 2.76, 2.76, 2.76, 2.85, 3.02, 3.02, 3.02, 3.17, 3.17, 3.17]}, "next_atom_beyond_those_A": 4.34, "Voronoi_volume_A3": 17.2, "from_the_nearest_Mo_site_A": 0.11, "Bader_charge_e": -0.36}, "emptiest_Mo_site_before_it_was_emptied": {"neighbours_A": {"Mo": [2.73, 2.73, 2.73, 2.73, 2.73, 2.73, 2.73, 2.73, 3.15, 3.15, 3.15, 3.15, 3.15, 3.15]}, "next_atom_beyond_those_A": 4.46, "Voronoi_volume_A3": 15.6}, "nearest_atom_to_that_site_now_A": 2.61, "Cu_to_that_A": 2.61, "over_the_lowest_form_eV": {"r²SCAN": 0.0}}, {"form": "B", "Cu": {"neighbours_A": {"Mo": [2.73, 2.73, 2.73, 2.73, 2.74, 2.74, 2.74, 2.75, 3.09, 3.09, 3.09, 3.09, 3.11]}, "next_atom_beyond_those_A": 4.43, "Voronoi_volume_A3": 15.9, "from_the_nearest_Mo_site_A": 0.0, "Bader_charge_e": -0.45}, "emptiest_Mo_site_before_it_was_emptied": {"neighbours_A": {"Mo": [2.73, 2.73, 2.73, 2.73, 2.73, 2.73, 2.73, 2.73, 3.15, 3.15, 3.15, 3.15, 3.15, 3.15]}, "next_atom_beyond_those_A": 4.46, "Voronoi_volume_A3": 15.6}, "nearest_atom_to_that_site_now_A": 2.71, "Cu_to_that_A": 3.15, "over_the_lowest_form_eV": {"r²SCAN": 0.34}}], "lowest_form_over_the_lowest_state_of_Cu_here_eV": {"r²SCAN": 2.88, "PBEsol": 2.83, "RPBE": 2.59}, "main_hops": [{"hop": 1, "between_forms": ["A", "A"], "atoms_that_move_A": [["Cu", 2.5]], "Cu_at_the_top": {"neighbours_A": {"Mo": [2.63, 2.63, 2.63, 2.63, 2.63, 2.63]}, "next_atom_beyond_those_A": 3.38, "Voronoi_volume_A3": 19.0, "Bader_charge_e": -0.28}, "top_over_its_two_ends_eV": {"r²SCAN": [0.58, 0.58]}, "top_over_the_lowest_form_eV": {"r²SCAN": 0.58}}, {"hop": 2, "between_forms": ["A", "B"], "atoms_that_move_A": [["Mo", 2.65]], "Mo_at_the_top": {"neighbours_A": {"Mo": [2.6, 2.61, 2.71, 2.71, 2.71], "Cu": [2.65]}, "next_atom_beyond_those_A": 3.18, "Voronoi_volume_A3": 19.1, "Bader_charge_e": 0.17}, "top_over_its_two_ends_eV": {"r²SCAN": [1.35, 1.01]}, "top_over_the_lowest_form_eV": {"r²SCAN": 1.35}}], "lowest_route_in_any_direction": {"hops_in_a_repeat": 5, "repeat_A": 2.74, "highest_hop": 2, "migration_barrier_eV": {"r²SCAN": 1.35, "PBEsol": 1.23, "RPBE": 1.21}}}, {"defect": "Cu as an interstitial, or on a site beside an interstitial Mo atom", "searched": {"PET-MAD": {"starts": 68, "forms": 6, "paths": 140}, "r²SCAN": {"forms": 2, "paths": 15, "further_tops_looked_at": 6}}, "forms": [{"form": "A", "Cu": {"neighbours_A": {"Mo": [2.21, 2.22, 2.22, 2.22, 2.8, 2.82, 2.82, 2.83]}, "next_atom_beyond_those_A": 3.63, "Voronoi_volume_A3": 12.6, "from_the_nearest_Mo_site_A": 1.75, "Bader_charge_e": -0.69}, "over_the_lowest_form_eV": {"r²SCAN": 0.0}}], "lowest_form_over_the_lowest_state_of_Cu_here_eV": {"r²SCAN": 5.48, "PBEsol": 5.53, "RPBE": 5.32}, "main_hops": [{"hop": 1, "between_forms": ["A", "A"], "atoms_that_move_A": [["Cu", 4.04]], "Cu_at_the_top": {"neighbours_A": {"Mo": [2.17, 2.19, 2.23, 2.43, 2.43, 2.74]}, "next_atom_beyond_those_A": 3.13, "Voronoi_volume_A3": 12.7, "Bader_charge_e": -0.72}, "top_over_its_two_ends_eV": {"r²SCAN": [0.13, 0.13]}, "top_over_the_lowest_form_eV": {"r²SCAN": 0.13}}], "lowest_route_in_any_direction": {"hops_in_a_repeat": 2, "repeat_A": 6.3, "highest_hop": 1, "migration_barrier_eV": {"r²SCAN": 0.13, "PBEsol": 0.13, "RPBE": 0.13}}}], "at_the_boundary": [{"defect": "Cu on a site", "searched": {"PET-MAD": {"starts": 33, "forms": 17}, "r²SCAN": {"forms": 2}}, "forms": [{"form": "A", "Cu": {"height_A": 0.53, "neighbours_A": {"Mo": [2.53, 2.58, 2.58, 2.6, 2.61, 2.61, 2.62, 2.73, 2.74, 3.06, 3.06]}, "next_atom_beyond_those_A": 4.13, "Voronoi_volume_A3": 14.0, "from_the_nearest_Mo_site_A": 0.06, "Bader_charge_e": -0.66}, "over_the_lowest_form_eV": {"r²SCAN": 0.0}}], "lowest_form_over_the_lowest_state_of_Cu_here_eV": {"r²SCAN": 0.0, "PBEsol": 0.0, "RPBE": 0.0}}, {"defect": "Cu in place of Mo, with one Mo vacancy", "searched": {"PET-MAD": {"starts": 292, "forms": 265, "paths": 675}, "r²SCAN": {"forms": 41, "paths": 26, "further_tops_looked_at": 19}}, "forms": [{"form": "A", "Cu": {"height_A": 0.53, "neighbours_A": {"Mo": [2.54, 2.57, 2.61, 2.61, 2.61, 2.62, 2.62, 2.66, 2.68, 3.05, 3.05]}, "next_atom_beyond_those_A": 4.01, "Voronoi_volume_A3": 13.8, "from_the_nearest_Mo_site_A": 0.07, "Bader_charge_e": -0.62}, "emptiest_Mo_site_before_it_was_emptied": {"height_A": 0.49, "neighbours_A": {"Mo": [2.55, 2.56, 2.62, 2.63, 2.63, 2.65, 2.65, 2.83, 2.92, 3.11, 3.11]}, "next_atom_beyond_those_A": 4.13, "Voronoi_volume_A3": 14.7}, "nearest_atom_to_that_site_now_A": 2.37, "Cu_to_that_A": 4.45, "over_the_lowest_form_eV": {"r²SCAN": 0.0}}, {"form": "B", "Cu": {"height_A": 0.46, "neighbours_A": {"Mo": [2.49, 2.5, 2.57, 2.58, 2.59, 2.61, 2.69, 2.75, 2.96, 3.1]}, "next_atom_beyond_those_A": 3.61, "Voronoi_volume_A3": 14.7, "from_the_nearest_Mo_site_A": 0.07, "Bader_charge_e": -0.64}, "emptiest_Mo_site_before_it_was_emptied": {"height_A": 0.89, "neighbours_A": {"Mo": [2.59, 2.62, 2.63, 2.63, 2.64, 2.64, 2.76, 2.81, 2.97, 3.21, 3.21]}, "next_atom_beyond_those_A": 3.73, "Voronoi_volume_A3": 15.7}, "nearest_atom_to_that_site_now_A": 2.29, "Cu_to_that_A": 2.58, "over_the_lowest_form_eV": {"r²SCAN": 0.39}}, {"form": "C", "Cu": {"height_A": 0.91, "neighbours_A": {"Mo": [2.48, 2.49, 2.56, 2.59, 2.6, 2.64, 2.73, 2.78, 2.91]}, "next_atom_beyond_those_A": 3.17, "Voronoi_volume_A3": 14.9, "from_the_nearest_Mo_site_A": 0.17, "Bader_charge_e": -0.63}, "emptiest_Mo_site_before_it_was_emptied": {"height_A": 0.49, "neighbours_A": {"Mo": [2.55, 2.56, 2.62, 2.63, 2.63, 2.65, 2.65, 2.83, 2.92, 3.11, 3.11]}, "next_atom_beyond_those_A": 4.13, "Voronoi_volume_A3": 14.7}, "nearest_atom_to_that_site_now_A": 2.31, "Cu_to_that_A": 2.55, "over_the_lowest_form_eV": {"r²SCAN": 0.42}}, {"form": "D", "Cu": {"height_A": 0.63, "neighbours_A": {"Mo": [2.38, 2.45, 2.45, 2.52, 2.52, 2.62, 2.65, 2.67, 2.93, 2.93]}, "next_atom_beyond_those_A": 3.99, "Voronoi_volume_A3": 13.0, "from_the_nearest_Mo_site_A": 0.15, "Bader_charge_e": -0.75}, "emptiest_Mo_site_before_it_was_emptied": {"height_A": 2.27, "neighbours_A": {"Mo": [2.64, 2.64, 2.64, 2.68, 2.71, 2.71, 2.83, 2.92, 3.07, 3.17, 3.17, 3.19, 3.19]}, "next_atom_beyond_those_A": 3.83, "Voronoi_volume_A3": 16.2}, "nearest_atom_to_that_site_now_A": 1.76, "Cu_to_that_A": 2.96, "host_atoms_well_off_their_sites": 2, "over_the_lowest_form_eV": {"r²SCAN": 0.92}}, {"form": "E", "Cu": {"height_A": 0.87, "neighbours_A": {"Mo": [2.52, 2.59, 2.62, 2.64, 2.73, 2.75, 2.85, 2.97, 3.03, 3.05]}, "next_atom_beyond_those_A": 3.54, "Voronoi_volume_A3": 16.0, "from_the_nearest_Mo_site_A": 0.6, "Bader_charge_e": -0.53}, "emptiest_Mo_site_before_it_was_emptied": {"height_A": 0.89, "neighbours_A": {"Mo": [2.59, 2.62, 2.63, 2.63, 2.64, 2.64, 2.76, 2.81, 2.97, 3.21, 3.21]}, "next_atom_beyond_those_A": 3.73, "Voronoi_volume_A3": 15.7}, "nearest_atom_to_that_site_now_A": 1.89, "Cu_to_that_A": 3.69, "host_atoms_well_off_their_sites": 1, "over_the_lowest_form_eV": {"r²SCAN": 1.21}}, {"form": "F", "Cu": {"height_A": 0.53, "neighbours_A": {"Mo": [2.55, 2.57, 2.6, 2.6, 2.61, 2.61, 2.62, 2.73, 2.73, 3.0, 3.0]}, "next_atom_beyond_those_A": 4.13, "Voronoi_volume_A3": 13.9, "from_the_nearest_Mo_site_A": 0.05, "Bader_charge_e": -0.65}, "emptiest_Mo_site_before_it_was_emptied": {"height_A": 1.03, "neighbours_A": {"Mo": [2.62, 2.68, 2.76, 2.76, 2.93, 3.09, 3.13, 3.13, 3.25, 3.25, 3.26]}, "next_atom_beyond_those_A": 3.46, "Voronoi_volume_A3": 19.6}, "nearest_atom_to_that_site_now_A": 2.46, "Cu_to_that_A": 4.35, "over_the_lowest_form_eV": {"r²SCAN": 1.42}}, {"form": "G", "Cu": {"height_A": 1.82, "neighbours_A": {"Mo": [2.37, 2.46, 2.48, 2.74, 2.75, 2.79, 2.85, 2.86, 2.9, 3.1]}, "next_atom_beyond_those_A": 3.47, "Voronoi_volume_A3": 15.1, "from_the_nearest_Mo_site_A": 0.57, "Bader_charge_e": -0.58}, "emptiest_Mo_site_before_it_was_emptied": {"height_A": 0.49, "neighbours_A": {"Mo": [2.55, 2.56, 2.62, 2.63, 2.63, 2.65, 2.65, 2.83, 2.92, 3.11, 3.11]}, "next_atom_beyond_those_A": 4.13, "Voronoi_volume_A3": 14.7}, "nearest_atom_to_that_site_now_A": 2.27, "Cu_to_that_A": 4.7, "host_atoms_well_off_their_sites": 1, "over_the_lowest_form_eV": {"r²SCAN": 1.71}}, {"form": "H", "Cu": {"height_A": 0.3, "neighbours_A": {"Mo": [2.55, 2.6, 2.6, 2.68, 2.68, 2.68, 2.82, 2.88, 2.88, 3.02]}, "next_atom_beyond_those_A": 3.81, "Voronoi_volume_A3": 16.9, "from_the_nearest_Mo_site_A": 0.38, "Bader_charge_e": -0.48}, "emptiest_Mo_site_before_it_was_emptied": {"height_A": 1.06, "neighbours_A": {"Mo": [2.56, 2.7, 2.73, 2.73, 2.78, 2.78, 2.92, 3.07, 3.07, 3.09, 3.21, 3.21, 3.24, 3.27]}, "next_atom_beyond_those_A": 4.38, "Voronoi_volume_A3": 16.5}, "nearest_atom_to_that_site_now_A": 2.18, "Cu_to_that_A": 2.18, "host_atoms_well_off_their_sites": 1, "over_the_lowest_form_eV": {"r²SCAN": 1.9}}], "main_hops": [{"hop": 1, "between_forms": ["C", "B"], "atoms_that_move_A": [["Cu", 2.5]], "Cu_at_the_top": {"height_A": 0.25, "neighbours_A": {"Mo": [2.38, 2.4, 2.58, 2.62, 2.79, 2.83, 2.96]}, "next_atom_beyond_those_A": 3.06, "Voronoi_volume_A3": 16.1, "Bader_charge_e": -0.51}, "top_over_its_two_ends_eV": {"r²SCAN": [0.66, 0.68]}, "top_over_the_lowest_form_eV": {"r²SCAN": 1.08}}, {"hop": 2, "between_forms": ["D", "B"], "atoms_that_move_A": [["Mo", 1.58], ["Mo", 0.85]], "Mo_at_the_top": {"height_A": 1.71, "neighbours_A": {"Cu": [2.47], "Mo": [2.47, 2.63, 2.66, 2.81, 2.85, 2.94]}, "next_atom_beyond_those_A": 3.11, "Voronoi_volume_A3": 17.4, "Bader_charge_e": 0.07}, "top_over_its_two_ends_eV": {"r²SCAN": [0.25, 0.77]}, "top_over_the_lowest_form_eV": {"r²SCAN": 1.16}}, {"hop": 3, "between_forms": ["G", "E"], "atoms_that_move_A": [["Cu", 2.33], ["Mo", 1.87]], "Cu_at_the_top": {"height_A": 1.11, "neighbours_A": {"Mo": [2.38, 2.49, 2.55, 2.56, 2.58, 2.77, 2.82, 3.07]}, "next_atom_beyond_those_A": 3.53, "Voronoi_volume_A3": 15.7, "Bader_charge_e": -0.6}, "top_over_its_two_ends_eV": {"r²SCAN": [0.6, 1.09]}, "top_over_the_lowest_form_eV": {"r²SCAN": 2.31}}, {"hop": 4, "between_forms": ["H", "F"], "atoms_that_move_A": [["Mo", 2.46]], "Mo_at_the_top": {"height_A": 0.48, "neighbours_A": {"Mo": [2.65, 2.66, 2.68, 2.68, 2.74, 2.9], "Cu": [2.87]}, "next_atom_beyond_those_A": 3.4, "Voronoi_volume_A3": 20.3, "Bader_charge_e": 0.11}, "top_over_its_two_ends_eV": {"r²SCAN": [0.51, 0.98]}, "top_over_the_lowest_form_eV": {"r²SCAN": 2.41}}], "lowest_route_along_[1-10]": {"hops_in_a_repeat": 6, "repeat_A": {"[1-10]": 4.46, "[33-1]": 0.0}, "highest_hop": 2, "migration_barrier_eV": {"r²SCAN": 1.16, "PBEsol": 1.08, "RPBE": 1.07}}, "lowest_route_along_[33-1]": {"hops_in_a_repeat": 20, "repeat_A": {"[1-10]": 0.0, "[33-1]": 6.87}, "highest_hop": 4, "migration_barrier_eV": {"r²SCAN": 2.41, "PBEsol": 2.39, "RPBE": 2.12}}}, {"defect": "Cu as an interstitial, or on a site beside an interstitial Mo atom", "searched": {"PET-MAD": {"starts": 233, "forms": 108, "paths": 548}, "r²SCAN": {"forms": 22, "paths": 15, "further_tops_looked_at": 38}}, "forms": [{"form": "A", "Cu": {"height_A": 0.53, "neighbours_A": {"Mo": [2.46, 2.5, 2.5, 2.55, 2.58, 2.61, 2.71]}, "next_atom_beyond_those_A": 3.09, "Voronoi_volume_A3": 15.3, "from_the_nearest_Mo_site_A": 1.57, "Bader_charge_e": -0.58}, "host_atoms_well_off_their_sites": 1, "over_the_lowest_form_eV": {"r²SCAN": 0.0}}, {"form": "B", "Cu": {"height_A": 0.42, "neighbours_A": {"Mo": [2.38, 2.43, 2.49, 2.52, 2.52, 2.53, 2.6, 3.03, 3.04]}, "next_atom_beyond_those_A": 3.77, "Voronoi_volume_A3": 14.1, "from_the_nearest_Mo_site_A": 2.12, "Bader_charge_e": -0.67}, "over_the_lowest_form_eV": {"r²SCAN": 0.29}}, {"form": "C", "Cu": {"height_A": 0.87, "neighbours_A": {"Mo": [2.34, 2.41, 2.52, 2.52, 2.56, 2.57, 2.62, 3.0, 3.0]}, "next_atom_beyond_those_A": 3.65, "Voronoi_volume_A3": 14.2, "from_the_nearest_Mo_site_A": 1.93, "Bader_charge_e": -0.66}, "over_the_lowest_form_eV": {"r²SCAN": 0.35}}, {"form": "D", "Cu": {"height_A": 0.85, "neighbours_A": {"Mo": [2.37, 2.45, 2.59, 2.63, 2.65, 2.68, 2.69, 2.93, 3.08]}, "next_atom_beyond_those_A": 3.4, "Voronoi_volume_A3": 15.1, "from_the_nearest_Mo_site_A": 1.25, "Bader_charge_e": -0.61}, "Mo_atom_farthest_off_a_site": {"height_A": 0.41, "neighbours_A": {"Mo": [2.35, 2.39, 2.6, 2.61, 2.9], "Cu": [2.65]}, "next_atom_beyond_those_A": 3.0, "Voronoi_volume_A3": 15.9, "from_the_nearest_Mo_site_A": 1.78}, "Cu_to_that_A": 2.65, "host_atoms_well_off_their_sites": 2, "over_the_lowest_form_eV": {"r²SCAN": 2.25}}, {"form": "E", "Cu": {"height_A": 0.27, "neighbours_A": {"Mo": [2.43, 2.49, 2.67, 2.7, 2.72, 2.77, 2.79, 2.83, 3.04]}, "next_atom_beyond_those_A": 3.34, "Voronoi_volume_A3": 16.7, "from_the_nearest_Mo_site_A": 2.03, "Bader_charge_e": -0.51}, "host_atoms_well_off_their_sites": 2, "over_the_lowest_form_eV": {"r²SCAN": 2.6}}], "main_hops": [{"hop": 1, "between_forms": ["B", "C"], "atoms_that_move_A": [["Cu", 2.57]], "Cu_at_the_top": {"height_A": 0.29, "neighbours_A": {"Mo": [2.31, 2.32]}, "next_atom_beyond_those_A": 2.6, "Voronoi_volume_A3": 15.4, "Bader_charge_e": -0.52}, "top_over_its_two_ends_eV": {"r²SCAN": [0.64, 0.58]}, "top_over_the_lowest_form_eV": {"r²SCAN": 0.93}}, {"hop": 2, "between_forms": ["E", "D"], "atoms_that_move_A": [["Mo", 1.15], ["Cu", 1.1], ["Mo", 0.91]], "Cu_at_the_top": {"height_A": 0.47, "neighbours_A": {"Mo": [2.48, 2.5, 2.53, 2.57, 2.64, 2.64, 2.75]}, "next_atom_beyond_those_A": 3.24, "Voronoi_volume_A3": 16.5, "Bader_charge_e": -0.56}, "top_over_its_two_ends_eV": {"r²SCAN": [0.16, 0.51]}, "top_over_the_lowest_form_eV": {"r²SCAN": 2.76}}], "lowest_route_along_[1-10]": {"hops_in_a_repeat": 2, "repeat_A": {"[1-10]": 4.46, "[33-1]": 0.0}, "highest_hop": 1, "migration_barrier_eV": {"r²SCAN": 0.93, "PBEsol": 1.0, "RPBE": 0.93}}, "lowest_route_along_[33-1]": {"hops_in_a_repeat": 10, "repeat_A": {"[1-10]": 0.0, "[33-1]": 6.87}, "highest_hop": 2, "migration_barrier_eV": {"r²SCAN": 2.76, "PBEsol": 2.78, "RPBE": 2.59}}}], "result": {"in the perfect crystal": {"carried_in_r²SCAN_by": "Cu in place of Mo, with one Mo vacancy", "activation_energy_eV": {"r²SCAN": 4.23, "PBEsol": 4.05, "RPBE": 3.81}}, "along [1-10]": {"carried_in_r²SCAN_by": "Cu as an interstitial, or on a site beside an interstitial Mo atom", "activation_energy_eV": {"r²SCAN": 1.22, "PBEsol": 1.24, "RPBE": 1.12}}, "along [33-1]": {"carried_in_r²SCAN_by": "Cu as an interstitial, or on a site beside an interstitial Mo atom", "activation_energy_eV": {"r²SCAN": 3.05, "PBEsol": 3.02, "RPBE": 2.77}}, "segregation_energy_eV_negative_if_bound": {"r²SCAN": -1.38, "PBEsol": -1.33, "RPBE": -1.16}, "easiest_top_over_the_lowest_state_in_the_perfect_crystal_eV": {"r²SCAN": -0.17, "PBEsol": -0.09, "RPBE": -0.04}, "easiest_direction_less_the_perfect_crystal_eV": {"r²SCAN": -3.02, "PBEsol": -2.81, "RPBE": -2.69}, "agreement": "The methods agree on the sign. In r²SCAN, PBEsol and RPBE the activation energy is lower along the boundary. They span 0.33 eV, or 11% of the largest.", "with_the_segregation_energy_counted": {"about": "That difference plus the segregation energy is the change in the activation energy of the flux of Cu, while it's dilute and in equilibrium with the perfect crystal. A strongly bound one soon fills its sites, and then gains less.", "easiest_direction_less_the_perfect_crystal_eV": {"r²SCAN": -4.4, "PBEsol": -4.15, "RPBE": -3.85}, "agreement": "The methods agree on the sign. In r²SCAN, PBEsol and RPBE that flux has a lower activation energy along the boundary. They span 0.55 eV, or 13% of the largest."}, "log10_rates": {"about": "The common logarithm of (kT/h) exp(−E/kT), per second, with that activation energy as E. The prefactor is assumed, and entropies and correlation are left out, so it may be off by a few powers of ten.", "at_100_C": {"easiest direction": {"r²SCAN": -3.6, "PBEsol": -3.9, "RPBE": -2.2, "spread": 1.7}, "perfect crystal": {"r²SCAN": -44.2, "PBEsol": -41.8, "RPBE": -38.6, "spread": 5.6}}, "at_400_C": {"easiest direction": {"r²SCAN": 4.0, "PBEsol": 3.9, "RPBE": 4.8, "spread": 0.9}, "perfect crystal": {"r²SCAN": -18.5, "PBEsol": -17.2, "RPBE": -15.4, "spread": 3.1}}}}, "structures": {"of": "Cu as an interstitial, or on a site beside an interstitial Mo atom, at the boundary, relaxed in r²SCAN", "cell_A": [[4.4559, 6.867, 0.0], [-4.4559, 6.867, 0.0], [0.0, 0.0, 28.1964]], "boundary_at_z_A": 14.1, "symbols": "Mo Mo Mo Mo Mo Mo Mo Mo Mo Mo Mo Mo Mo Mo Mo Mo Mo Mo Mo Mo Mo Mo Mo Mo Mo Mo Mo Mo Mo Mo Mo Mo Mo Mo Mo Mo Mo Mo Mo Mo Mo Mo Mo Mo Mo Mo Mo Mo Mo Mo Mo Mo Mo Mo Mo Mo Mo Mo Mo Mo Mo Mo Mo Mo Mo Mo Mo Mo Mo Mo Mo Mo Mo Mo Mo Mo Mo Mo Mo Mo Mo Mo Mo Mo Mo Mo Mo Mo Mo Mo Mo Mo Mo Mo Mo Mo Mo Mo Mo Mo Mo Mo Mo Mo Mo Mo Mo Mo Cu", "lowest_form_A": [[1.11, 2.81, 0.49], [3.34, 4.98, 0.5], [1.11, 0.24, 1.03], [3.34, 2.45, 1.87], [3.34, 0.03, 26.59], [1.11, 4.84, 27.13], [3.34, 2.54, 27.31], [1.11, 9.68, 0.49], [3.34, 11.85, 0.5], [1.11, 7.11, 1.03], [3.34, 9.32, 1.87], [3.34, 6.89, 26.59], [1.11, 11.71, 27.13], [3.34, 9.41, 27.31], [1.12, 4.7, 2.19], [3.34, 6.81, 2.62], [1.12, 2.09, 3.31], [3.34, 4.3, 3.72], [1.12, 6.46, 4.21], [3.35, 1.75, 4.78], [1.12, 3.94, 5.26], [3.35, 6.11, 5.74], [1.12, 1.4, 6.28], [3.35, 3.57, 6.78], [1.12, 5.74, 7.28], [3.35, 1.04, 7.81], [1.12, 3.21, 8.31], [3.35, 5.39, 8.8], [1.12, 0.69, 9.32], [3.35, 2.86, 9.86], [1.13, 5.04, 10.29], [3.36, 0.33, 10.86], [1.13, 2.48, 11.38], [3.36, 4.72, 11.82], [1.06, 6.88, 12.33], [3.36, 2.08, 12.99], [1.09, 4.34, 13.19], [3.31, 4.06, 14.61], [1.14, 1.9, 14.61], [4.33, 6.54, 14.61], [1.06, 4.36, 16.04], [3.35, 2.14, 16.3], [1.18, 0.03, 16.86], [3.34, 4.77, 17.42], [1.11, 2.53, 17.88], [3.34, 0.38, 18.37], [1.11, 5.09, 18.95], [3.34, 2.92, 19.4], [1.11, 0.74, 19.92], [3.34, 5.45, 20.44], [1.11, 3.28, 20.94], [3.33, 1.11, 21.43], [1.11, 5.83, 21.99], [3.34, 3.65, 22.46], [1.11, 1.48, 22.97], [3.34, 6.18, 23.49], [1.11, 4.03, 24.01], [3.34, 1.82, 24.44], [1.11, 6.55, 25.06], [3.34, 4.42, 25.53], [1.11, 2.18, 25.94], [1.12, 11.57, 2.19], [3.34, 13.68, 2.62], [1.12, 8.95, 3.31], [3.34, 11.17, 3.72], [1.12, 13.32, 4.21], [3.34, 8.62, 4.79], [1.12, 10.8, 5.26], [3.35, 12.97, 5.74], [1.12, 8.26, 6.28], [3.35, 10.44, 6.78], [1.12, 12.61, 7.28], [3.35, 7.9, 7.82], [1.12, 10.08, 8.31], [3.35, 12.25, 8.8], [1.12, 7.56, 9.32], [3.35, 9.71, 9.84], [1.12, 11.9, 10.3], [3.35, 7.19, 10.88], [1.12, 9.34, 11.38], [3.35, 11.55, 11.79], [1.21, 13.73, 12.39], [3.35, 8.89, 12.96], [1.14, 11.2, 13.22], [3.36, 10.85, 14.6], [1.1, 8.79, 14.62], [3.28, 13.43, 15.05], [1.13, 11.22, 16.01], [3.33, 8.91, 16.3], [1.04, 6.91, 16.92], [3.33, 11.58, 17.45], [1.11, 9.39, 17.88], [3.34, 7.25, 18.38], [1.11, 11.94, 18.95], [3.34, 9.77, 19.41], [1.1, 7.61, 19.93], [3.33, 12.31, 20.43], [1.11, 10.15, 20.95], [3.34, 7.97, 21.43], [1.11, 12.69, 21.99], [3.34, 10.52, 22.47], [1.11, 8.35, 22.97], [3.34, 13.05, 23.49], [1.11, 10.89, 24.01], [3.34, 8.69, 24.44], [1.11, 13.42, 25.06], [3.34, 11.28, 25.53], [1.11, 9.04, 25.94], [1.88, 6.36, 14.63]], "top_of_the_easiest_route_A": [[1.11, 2.81, 0.49], [3.34, 4.98, 0.5], [1.11, 0.24, 1.03], [3.34, 2.45, 1.87], [3.34, 0.03, 26.59], [1.11, 4.84, 27.13], [3.34, 2.54, 27.31], [1.11, 9.68, 0.49], [3.34, 11.85, 0.5], [1.11, 7.11, 1.03], [3.34, 9.32, 1.87], [3.34, 6.89, 26.59], [1.11, 11.71, 27.13], [3.34, 9.41, 27.31], [1.14, 4.7, 2.19], [3.37, 6.8, 2.62], [1.14, 2.07, 3.3], [3.38, 4.28, 3.72], [1.16, 6.43, 4.21], [3.4, 1.72, 4.78], [1.17, 3.9, 5.25], [3.41, 6.07, 5.73], [1.19, 1.36, 6.28], [3.42, 3.52, 6.78], [1.2, 5.69, 7.27], [3.44, 0.98, 7.82], [1.22, 3.15, 8.31], [3.46, 5.31, 8.78], [1.25, 0.61, 9.34], [3.46, 2.77, 9.85], [1.24, 4.97, 10.27], [3.48, 0.24, 10.92], [1.23, 2.37, 11.38], [3.49, 4.59, 11.76], [1.54, 6.82, 12.23], [3.44, 1.98, 13.01], [1.21, 4.2, 13.15], [3.31, 4.09, 14.57], [1.08, 1.9, 14.59], [3.27, 6.65, 15.18], [1.02, 4.49, 15.94], [3.21, 2.22, 16.37], [0.9, 0.1, 16.92], [3.21, 4.8, 17.44], [0.99, 2.63, 17.88], [3.22, 0.45, 18.42], [1.0, 5.16, 18.92], [3.24, 2.97, 19.42], [1.01, 0.8, 19.93], [3.24, 5.5, 20.45], [1.03, 3.33, 20.94], [3.26, 1.16, 21.45], [1.04, 5.87, 21.98], [3.27, 3.69, 22.48], [1.05, 1.52, 22.97], [3.29, 6.21, 23.5], [1.07, 4.05, 24.01], [3.3, 1.84, 24.45], [1.08, 6.57, 25.06], [3.32, 4.43, 25.53], [1.1, 2.19, 25.94], [1.14, 11.56, 2.19], [3.37, 13.67, 2.62], [1.14, 8.94, 3.3], [3.38, 11.15, 3.72], [1.16, 13.3, 4.21], [3.4, 8.59, 4.78], [1.18, 10.77, 5.25], [3.41, 12.94, 5.74], [1.19, 8.22, 6.27], [3.42, 10.4, 6.78], [1.2, 12.56, 7.28], [3.44, 7.85, 7.8], [1.22, 10.02, 8.31], [3.45, 12.19, 8.8], [1.23, 7.5, 9.29], [3.46, 9.65, 9.85], [1.24, 11.84, 10.3], [3.53, 7.12, 10.82], [1.24, 9.26, 11.37], [3.45, 11.49, 11.8], [1.22, 13.66, 12.48], [3.41, 8.86, 13.07], [1.16, 11.12, 13.2], [3.3, 10.94, 14.58], [1.06, 8.76, 14.67], [2.8, 13.54, 15.47], [0.98, 11.28, 16.01], [3.24, 9.08, 16.32], [0.98, 6.97, 16.77], [3.21, 11.68, 17.46], [1.0, 9.46, 17.88], [3.2, 7.31, 18.38], [1.0, 12.0, 18.96], [3.24, 9.83, 19.41], [1.01, 7.66, 19.9], [3.25, 12.37, 20.45], [1.03, 10.19, 20.95], [3.26, 8.02, 21.44], [1.04, 12.73, 21.99], [3.28, 10.56, 22.47], [1.05, 8.38, 22.96], [3.29, 13.08, 23.5], [1.07, 10.92, 24.02], [3.3, 8.71, 24.44], [1.08, 13.44, 25.06], [3.32, 11.3, 25.54], [1.1, 9.06, 25.94], [-0.09, 6.35, 13.81]]}, "notes_on_the_results": {"doubts": ["For Cu in place of Mo, with one Mo vacancy, at the boundary: in this narrow cell it can travel through its periodic image, by a closed row of displaced atoms or by leaving a part of itself behind, which is no lone defect's route. Such forms, and the hops whose proposed paths do so, were set aside. "]}, "run_times": ["search for forms and paths on the learned potential PET-MAD, 60 runs (107 to 129 atoms): 2 to 1,123 s each on 8 vCPUs (AMD EPYC, AMD EPYC 9755, Intel Xeon).", "search for forms and paths on the learned potential PET-MAD, 6 runs (107 to 109 atoms): 28 to 2,831 s each on 16 vCPUs (AMD EPYC, AMD EPYC 9755).", "force constants on the learned potential PET-MAD, from which DFT's optimiser starts, 45 runs (107 to 109 atoms): 25 to 225 s each on 8 vCPUs (AMD EPYC, AMD EPYC 9755, Intel Xeon).", "r²SCAN relaxations of forms, paths and saddles in the DFT code, 58 runs (107 to 109 atoms): 10 to 256 s each on one H100.", "r²SCAN single point, with a search for lower electronic states, in the DFT code, 27 runs (107 to 129 atoms): 34 to 58 s each on one H100.", "PBEsol stresses of the perfect crystal, for its lattice, in the DFT code (1 atoms): 5 s on 16 vCPUs (AMD EPYC).", "PBEsol single point, with a search for lower electronic states, in the DFT code, 8 runs (107 to 109 atoms): 607 to 832 s each on 8 vCPUs (AMD EPYC 9755).", "RPBE stresses of the perfect crystal, for its lattice, in the DFT code (1 atoms): 4 s on 16 vCPUs (AMD EPYC).", "RPBE single point, with a search for lower electronic states, in the DFT code, 8 runs (107 to 109 atoms): 693 to 900 s each on 8 vCPUs (AMD EPYC 9755).", "r²SCAN relaxations of forms, paths and saddles in the DFT code, 30 runs (107 to 129 atoms): 43 to 10,840 s each on 8 vCPUs (AMD EPYC, AMD EPYC 9755, Intel Xeon, Intel Xeon 6975P-C).", "r²SCAN single point, with a search for lower electronic states, in the DFT code (108 atoms): 41 s on one H200.", "PBEsol single point, with a search for lower electronic states, in the DFT code, 5 runs (127 to 129 atoms): 24 to 28 s each on one H100.", "RPBE single point, with a search for lower electronic states, in the DFT code, 5 runs (127 to 129 atoms): 14 to 32 s each on one H100.", "r²SCAN single point, with a search for lower electronic states, in the DFT code (128 atoms): 265 s on 16 vCPUs (AMD EPYC).", "PBEsol single point, with a search for lower electronic states, in the DFT code (128 atoms): 26 s on one H200.", "RPBE single point, with a search for lower electronic states, in the DFT code (128 atoms): 15 s on one H200."]}